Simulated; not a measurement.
{"formula": "C4H4CdN4O6", "space_group": "P2_1/c", "property": "one free layer's structure and bands, and the energy to peel it off the crystal", "method": {"name": "r²SCAN+rVV10, with HSE06 for the gap that is marked so", "program": "dft", "known_error": "In our tests its exfoliation energies lay within the wide scatter of measurements for three crystals and 35% under the one measurement for a fourth, the gaps of 11 monolayers were on average a fifth narrower than tunnelling spectra give on a substrate (which itself narrows them), and the ionisation energies of three dichalcogenides were within 0.15 eV of the usual values on a substrate, so that with the narrow gaps their affinities came out 0.4 to 0.6 eV too large, while wide-gap BN's ionisation energy was 1.5 eV too small. Those tests were all without HSE06."}, "notes": ["The layer's values leave out spin–orbit coupling.", "The shortest contact between the crystal's layers is O–H.", "The layer was relaxed with about 14 Å of vacuum between its images, keeping its symmetry, and wasn't tested for distortions or unstable vibrations. Its cell is converged to about 0.3% by its stress, with any steps made between relaxations in fixed cells.", "The space group and the ground state are the bulk crystal's, as are the sizes of the errors in the later notes, though their warnings about the method hold for the layer too.", "The remaining notes are on the crystal's structure and ground state.", "The gap in r²SCAN+rVV10 is typically 20 to 30% too narrow, by our tests."], "caution": "Some of these results are doubtful; see the notes after them.", "values": {"exfoliation_energy_meV_per_Å2": 21.7, "exfoliation_energy_meV_per_atom": 38, "exfoliation_energy_without_relaxing_the_layer_meV_per_Å2": 28.9, "layer_band_gap_eV": 2.52, "layer_gap_is_direct": true, "layer_valence_top_at": "Γ", "layer_conduction_bottom_at": "Γ", "layer_band_gap_hse06_eV": 3.96, "layer_ionisation_energy_eV": 7.11, "layer_electron_affinity_eV": 4.6, "layer_magnetic_order": "none", "layer_thickness_between_outermost_nuclei_Å": 6.8, "layer_strain_when_freed_percent": {"least": -4.7, "greatest": 3.3}, "layer_spacing_in_the_crystal_Å": 6.21, "shortest_contact_between_layers_Å": 2.23}, "structure": {"free_layer": {"layer_group_in_its_standard_setting": "pbma", "cell": {"a": 9.571, "b": 13.598, "gamma": 90.0}, "columns": ["element", "x", "y", "height_Å"], "atoms": [["Cd", 0.6241, 0.75, -0.773], ["Cd", 0.8759, 0.25, -0.773], ["Cd", 0.1241, 0.75, 0.773], ["Cd", 0.3759, 0.25, 0.773], ["C", 0.5506, 0.5236, -1.207], ["C", 0.5506, 0.9764, -1.207], ["C", 0.9494, 0.0236, -1.207], ["C", 0.9494, 0.4764, -1.207], ["C", 0.0121, 0.5668, -0.982], ["C", 0.0121, 0.9332, -0.982], ["C", 0.4879, 0.0668, -0.982], ["C", 0.4879, 0.4332, -0.982], ["C", 0.5121, 0.5668, 0.982], ["C", 0.5121, 0.9332, 0.982], ["C", 0.9879, 0.0668, 0.982], ["C", 0.9879, 0.4332, 0.982], ["C", 0.0507, 0.5236, 1.207], ["C", 0.0507, 0.9764, 1.207], ["C", 0.4493, 0.0236, 1.207], ["C", 0.4493, 0.4764, 1.207], ["O", 0.5705, 0.25, -3.402], ["O", 0.9295, 0.75, -3.402], ["O", 0.7384, 0.1701, -2.413], ["O", 0.7384, 0.3299, -2.413], ["O", 0.7616, 0.6701, -2.413], ["O", 0.7616, 0.8299, -2.413], ["O", 0.0781, 0.25, -2.223], ["O", 0.4219, 0.75, -2.223], ["O", 0.2009, 0.75, -1.695], ["O", 0.2991, 0.25, -1.695], ["O", 0.1416, 0.25, -0.138], ["O", 0.3584, 0.75, -0.138], ["O", 0.6415, 0.25, 0.138], ["O", 0.8585, 0.75, 0.138], ["O", 0.7009, 0.75, 1.695], ["O", 0.7991, 0.25, 1.695], ["O", 0.5781, 0.25, 2.223], ["O", 0.9219, 0.75, 2.223], ["O", 0.2384, 0.1701, 2.413], ["O", 0.2384, 0.3299, 2.413], ["O", 0.2616, 0.6701, 2.413], ["O", 0.2616, 0.8299, 2.413], ["O", 0.0705, 0.25, 3.402], ["O", 0.4295, 0.75, 3.402], ["N", 0.6796, 0.25, -2.775], ["N", 0.8204, 0.75, -2.775], ["N", 0.1738, 0.25, -1.377], ["N", 0.3262, 0.75, -1.377], ["N", 0.5624, 0.5898, -0.225], ["N", 0.5624, 0.9102, -0.225], ["N", 0.9375, 0.0898, -0.225], ["N", 0.9375, 0.4102, -0.225], ["N", 0.0624, 0.5898, 0.225], ["N", 0.0624, 0.9102, 0.225], ["N", 0.4376, 0.0898, 0.225], ["N", 0.4376, 0.4102, 0.225], ["N", 0.6738, 0.25, 1.377], ["N", 0.8262, 0.75, 1.377], ["N", 0.1796, 0.25, 2.775], ["N", 0.3204, 0.75, 2.775], ["H", 0.5923, 0.5432, -2.178], ["H", 0.5923, 0.9568, -2.178], ["H", 0.9077, 0.0432, -2.178], ["H", 0.9077, 0.4568, -2.178], ["H", 0.0213, 0.6208, -1.773], ["H", 0.0213, 0.8792, -1.773], ["H", 0.4787, 0.1208, -1.773], ["H", 0.4787, 0.3792, -1.773], ["H", 0.5213, 0.6208, 1.773], ["H", 0.5213, 0.8792, 1.773], ["H", 0.9787, 0.1208, 1.773], ["H", 0.9787, 0.3792, 1.773], ["H", 0.0923, 0.5432, 2.178], ["H", 0.0923, 0.9568, 2.178], ["H", 0.4077, 0.0432, 2.178], ["H", 0.4077, 0.4568, 2.178]], "relaxed_in": "r²SCAN+rVV10"}, "bulk_crystal": {"cell": {"a": 7.049, "b": 9.264, "c": 14.266, "beta": 118.25}, "sites": [["Cd", "4e", 0.1423, 0.0656, 0.2844], ["C", "4e", 0.1212, 0.0534, 0.5976], ["C", "4e", 0.1335, 0.0357, 0.9619], ["C", "4e", 0.1739, 0.0756, 0.5165], ["C", "4e", 0.1836, 0.0659, 0.0663], ["O", "4e", 0.023, 0.7025, 0.7494], ["O", "4e", 0.2657, 0.6287, 0.3101], ["O", "4e", 0.2695, 0.7446, 0.5905], ["O", "4e", 0.3615, 0.6458, 0.8255], ["O", "4e", 0.4218, 0.1937, 0.278], ["O", "4e", 0.4778, 0.1683, 0.4398], ["N", "4e", 0.0495, 0.0303, 0.1043], ["N", "4e", 0.0531, 0.0222, 0.4191], ["N", "4e", 0.2211, 0.7412, 0.7959], ["N", "4e", 0.4521, 0.7075, 0.1228], ["H", "4e", 0.2217, 0.0972, 0.6762], ["H", "4e", 0.2431, 0.0652, 0.9316], ["H", "4e", 0.3165, 0.1354, 0.5311], ["H", "4e", 0.3346, 0.1172, 0.12]], "relaxed_in": "r²SCAN+rVV10", "starting_structure": "a measured one from the Crystallography Open Database"}}, "ground_state": {"method": "r²SCAN+rVV10", "program": "dft", "energy_above_hull_meV_per_atom": 601, "magnetic_order": "none"}, "notes_on_the_results": {"notes": ["The layer changes its shape when it's freed, with atoms moving by up to 2.0 Å.", "Where the edges lie is less sure than the gap, since other valleys may come close.", "In HSE06, by the DFT code, at the same positions and without spin–orbit coupling, the layer's gap is 3.96 eV, direct or nearly so. The crystal's gap in HSE06 is 4.26 eV."]}, "run_times": {"this_property": ["r²SCAN+rVV10 single point, 10 runs (76 atoms): from 9 s (30 k-points) to 24 s (6 k-points, cell with vacuum) on 16 vCPUs, summing to 2.4 min.", "r²SCAN+rVV10 relaxation in a fixed cell, 8 runs (76 atoms): from 29 s (30 k-points, 12 steps) to 2.9 min (6 k-points, cell with vacuum, 14 steps) on 16 vCPUs, summing to 11 min.", "r²SCAN+rVV10 single point with band energies, 2 runs (76 atoms, 6 k-points, cell with vacuum): 55 s (bands at 10 k-points) and 94 s (bands at 40 k-points) on 16 vCPUs.", "HSE06 single point (76 atoms, 2 k-points, cell with vacuum): 83 s on 32 vCPUs (Intel Xeon).", "HSE06 single point with band energies (76 atoms, 12 k-points, bands at 4 k-points): 77 s on 32 vCPUs (Intel Xeon).", "Together these used 5.7 vCPU-hours."]}}